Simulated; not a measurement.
{"formula": "Ni2Pd5Pt2", "space_group": "C2/m", "property": "magnetocrystalline anisotropy and orbital moments", "method": {"name": "r²SCAN with spin–orbit coupling, in the projected form, by second variation, summed by tetrahedra, without the spins' canting", "program": "dft", "known_error": "On 20 ferromagnetic metals in our tests, given their measured structures and orders, it had the measured easy direction for 16 and the anisotropy constant within a factor of two for 10, but another order can reverse its sign. r²SCAN has no unique form for spins that can tilt. On 60 random magnets with small cells, in the DFT code but with smearing, older PAW data and coarser k-meshes, the spin–orbit part in its multicollinear form, which we trust less, differed from the projected form's by a median of 21%, and had the other sign for 6."}, "notes": ["The anisotropy field is 2K/M, the magnetic hardness is √(K/μ₀M²), and the bound on the energy product is for a coercivity as large as that field.", "With so heavy an element, second variation can be a third off a self-consistent result.", "The anisotropy is for 0 K, and includes the dipolar energy. We haven't tested the orbital moments against measurements.", "An element's sites are numbered as they come in the structure.", "The remaining notes are on the crystal's structure and ground state.", "r²SCAN can give a metal moments that are too large, or that the real one lacks, and can choose the wrong order."], "structure": {"cell": {"a": 8.533, "b": 3.878, "c": 8.18, "beta": 108.34}, "sites": [["Ni", "4i", 0.3345, 0, 0.7779], ["Pd", "2a", 0, 0, 0], ["Pd", "4i", 0.3309, 0, 0.4439], ["Pd", "4i", 0.3355, 0, 0.1104], ["Pt", "4i", 0.0036, 0, 0.6713]], "relaxed_in": "r²SCAN", "starting_structure": "a calculated one from the Alexandria database"}, "values": {"anisotropy_constant_MJ_per_m3": 1.42, "anisotropy_energy_meV_per_magnetic_atom": 0.57, "easy_axis": "[1 0 0.45]", "hard_axis": "[−0.13 0 1]", "direction_is_clear_of_the_k_point_error": true, "anisotropy_field_T": 9.0, "magnetic_hardness_parameter": 3.38, "bound_on_the_energy_product_kJ_per_m3": 31, "spin_magnetisation_T": 0.39, "orbital_moments_μB": {"spins along [1 0 0.45]": {"Ni": 0.07, "Pd1": 0.01, "Pd2": 0.015, "Pd3": 0.019, "Pt": 0.131}, "spins along b": {"Ni": 0.054, "Pd1": 0.012, "Pd2": 0.011, "Pd3": 0.026, "Pt": 0.128}}}, "ground_state": {"method": "r²SCAN", "program": "dft", "energy_above_hull_meV_per_atom": 46, "magnetic_order": "ferromagnetic"}, "notes_on_the_results": {"notes": ["Spin–orbit coupling is added to the collinear state by second variation. In r²SCAN the spin moments within atomic spheres are Ni 1.19, Pd1 0.26, Pd2 0.28, Pd3 0.31, Pt 0.38 μB. The magnetic atoms are taken to be those of Ni.", "The easiest direction is [1 0 0.45]. Spins along b cost 0.57 meV per magnetic atom more, and along [−0.13 0 1], the hardest, 1.95. The barrier between the first two is K = 1.42 MJ/m³, to within about 0.10 from the k-points and how they are summed.", "In meV per magnetic atom, the energy along b less that along [1 0 0.45] is made of +0.49 from spin–orbit coupling in second variation with smearing, +0.08 from removing the smearing and +0.00 from the dipolar fields between the atoms (without a sample's shape). Half the change in each element's spin–orbit energy is Ni +0.03, Pd −0.48, Pt +0.66. That splits what two elements cause together equally between them, and would add up to the first part if second order were exact. Here the shares add up to +0.21, which is far from it, so they are at best a rough guide to which element causes the anisotropy.", "Orbital moments are means over a site's atoms, projected on orthogonalised (Löwdin) atomic orbitals, in second variation, and positive where parallel to the atom's spin.", "The dipolar part is summed over the spin density of the run without spin–orbit coupling. It leaves out each atom's field on itself, taking an atom to be all the points that lie nearest to it.", "In its projected form, r²SCAN sees the spin density only along the direction that is being tested, so a tilt of the spins away from that direction has no exchange field. Symmetry lets the spins cant when they lie along some of these directions. The projected form leaves out the energy of that canting, which can exceed the whole anisotropy, and reverse its sign.", "The finest k-mesh has 8,100 points. The directions' energies are summed on it by tetrahedra, which have no smearing but converge more slowly with the k-mesh. The density, the spin and orbital moments and the elements' shares have a Gaussian smearing of 0.1 eV. The PAW data and the cutoff, of 627 eV, are the defaults of the DFT code."]}, "run_times": {"this_property": ["r²SCAN single point (9 atoms, 300 k-points, spin-polarised): 35 s on 8 vCPUs (Intel Xeon).", "NumPy and SciPy, dipolar sum over the spin density: 4 s on 8 vCPUs (Intel Xeon).", "r²SCAN single point with force-theorem magnetic anisotropy, continued from the converged state, 3 runs (9 atoms, 300 k-points, spin-polarised): from 62 s to 9.3 min (8,100-point k-mesh for the non-self-consistent bands) on 8 vCPUs (Intel Xeon), summing to 15 min.", "Together these used 2.1 vCPU-hours."]}}